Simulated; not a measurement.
{"formula": "WB2", "space_group": "P6_3/mmc", "property": "the elastic constants, and the bulk, shear and Young's moduli, in a hybrid", "method": {"name": "small strains in a hybrid, starting from the crystal as relaxed in r²SCANh", "program": "dft", "run_in": "r²SCANh", "as_run": ["The DFT code strained the relaxed crystal in r²SCANh. Its stresses are corrected for a coarse k-mesh by runs of r²SCAN. r²SCAN has next to no gap there, so that correction is rough. With unscreened exchange a metal's shear constants may be further off."], "in_general": "The crystal is strained slightly along each independent direction, in the hybrid that relaxed it and its own magnetic order. Each cell's atoms are relaxed on a coarse k-mesh, and r²SCAN's change of stress on a fine one corrects for that, except in a magnetic or correlated insulator, or where a strain nearly closes r²SCAN's gap. The moduli are Hill's means at 0 K. The DFT code relaxes the crystal and each strained cell's atoms, and gives the stresses. Our own scripts combine them and fit the constants.", "caveats": ["Those differ slightly, which adds to the error of any difference between the runs, and can by itself fail a check.", "This compound was long called W₂B₅, but is now known to be W₂B₄."]}, "caution": "Some of these results are doubtful; see the notes after them.", "structure": {"cell": {"a": 3.01, "c": 13.886}, "sites": [["W", "4f", "1/3", "2/3", 0.6362], ["B", "2b", 0, 0, 0.25], ["B", "2c", "1/3", "2/3", 0.25], ["B", "4f", "1/3", "2/3", 0.0237]], "relaxed_in": "r²SCANh", "starting_structure": "a calculated one from the Materials Project"}, "values": {"bulk_modulus_in_GPa": 346, "shear_modulus_in_GPa": 251, "Young's_modulus_in_GPa": 607}, "notes_on_the_results": {"notes": ["The DFT code strained the relaxed crystal in r²SCANh. Its stresses are corrected for a coarse k-mesh by runs of r²SCAN. r²SCAN has next to no gap there, so that correction is rough. With unscreened exchange a metal's shear constants may be further off.", "Elastic constants in GPa (atoms relaxed under strains of about 2%, x along a and y in the plane of a and b): C₁₁ = 643, C₁₂ = 146, C₁₃ = 198, C₃₃ = 763, C₄₄ = 254.", "A polycrystal, by Hill's mean: bulk modulus 346 GPa, shear modulus 251 GPa, Young's modulus 607 GPa, Poisson's ratio 0.21.", "With 162 k-points on the coarse mesh in place of 128, the bulk and shear moduli are 346 and 251 GPa, and single strains' stiffnesses move by up to 2%.", "Held at the hybrid's lattice and not its own, and with its atoms relaxed, r²SCAN gives a bulk modulus of 346 GPa and a shear modulus of 245 GPa."], "on_the_method": {"caveats": ["With 162 k-points on the coarse mesh in place of 128, the bulk and shear moduli are 346 and 251 GPa, and single strains' stiffnesses move by up to 2%."]}}, "run_times": {"this_calculation": ["r²SCAN relaxation in a fixed cell for the elastic constants, 5 runs (12 atoms, 1,805 k-points): from 19 s to 94 s (both of those: 4 steps) on 16 vCPUs, summing to 3.7 min.", "r²SCANh relaxation in a fixed cell for the elastic constants, 4 runs (12 atoms, 128 k-points): from 62 s (4 steps) to 2.9 min (5 steps) on 16 vCPUs, summing to 7.2 min.", "r²SCAN single point for the elastic constants, 8 runs (12 atoms): from 4 s (128 k-points) to 5 s (162 k-points) on 4 vCPUs (AMD EPYC), summing to 36 s.", "r²SCAN single point for the elastic constants, 2 runs (12 atoms, 1,805 k-points): 7 s each on 4 vCPUs (AMD EPYC).", "r²SCAN single point for the elastic constants, 2 runs (12 atoms, 1,805 k-points): 10 to 20 s each on 16 vCPUs.", "r²SCANh single point for the elastic constants, 4 runs (12 atoms, 162 k-points): 21 to 50 s each on 16 vCPUs, summing to 2.7 min.", "Together these used 3.8 vCPU-hours."]}}